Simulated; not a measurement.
{"formula": "BiInSe3", "space_group": "Pnma", "property": "band gap under pressure", "method": {"name": "r²SCAN+rVV10, from cells of slightly less and more volume with the shape and atoms relaxed, at 0 K", "program": "dft", "known_error": "In our tests of r²SCAN on nine mostly stiff crystals without moments, the gap's dE/d ln V was on average 1.0 eV from the measured one and its dE/dP 7 meV per GPa, though a soft crystal's error per GPa can be many times that."}, "notes": ["The slopes leave out spin–orbit coupling, which can change them.", "The remaining notes are on the crystal's structure and ground state.", "Without spin–orbit coupling, the gap in r²SCAN+rVV10 of a compound of Pb, Bi or Po can be far wider than the real one, as it is in PbTe and Bi₂Te₃.", "With spin–orbit coupling a gap in r²SCAN+rVV10 is usually too narrow, so it needn't be nearer the real one than the gap without."], "caution": "The crystal's structure or ground state is in some doubt; see the notes after the results.", "structure": {"cell": {"a": 9.821, "b": 4.073, "c": 13.677}, "sites": [["Bi", "4c", 0.0224, 0.25, 0.1474], ["In", "4c", 0.1523, 0.25, 0.5446], ["Se", "4c", -0.0003, 0.25, 0.3822], ["Se", "4c", 0.1634, 0.25, 0.9716], ["Se", "4c", 0.3023, 0.25, 0.7094]], "relaxed_in": "r²SCAN+rVV10", "starting_structure": "a calculated one from the Alexandria database"}, "values": {"gap_slope_with_pressure_meV_per_GPa": -59.1, "gap_slope_with_log_volume_eV": 2.09, "least_direct_gap_slope_with_log_volume_eV": 2.3, "hydrostatic_bulk_modulus_GPa": 35.4}, "ground_state": {"method": "r²SCAN+rVV10", "program": "dft", "energy_above_hull_meV_per_atom": 0, "band_gap_eV": 1.38, "band_gap_with_spin_orbit_eV": 1.0, "magnetic_order": "none"}, "notes_on_the_results": {"notes": ["With 2% less and more volume (steps of 0.02 in ln V), and the shape and atoms relaxed, the pressure changes by +0.77 and −0.64 GPa, which is a bulk modulus of 35.4 GPa. Each 1% of volume changes a by 0.33%, b by 0.25% and c by 0.42%.", "The r²SCAN+rVV10 gap changes by −42 meV when squeezed and by +42 meV when stretched, so dE/d ln V is 2.09 eV and dE/dP is −59.1 meV per GPa.", "The least direct gap changes by −43 meV when squeezed and by +48 meV when stretched, so its dE/d ln V is 2.30 eV and its dE/dP is −64.9 meV per GPa.", "The remaining notes are on the crystal's structure and ground state.", "The ground state's band edges weren't searched for again with spin–orbit coupling, so its gap with that may be too wide."]}, "run_times": {"this_property": ["r²SCAN+rVV10 relaxation in a fixed cell, 8 runs (20 atoms, 72 k-points): from 27 s (3 steps) to 53 s (6 steps) on 16 vCPUs (AMD EPYC), summing to 5.2 min.", "r²SCAN+rVV10 single point with band energies, 3 runs (20 atoms, 20 k-points, bands at 25 k-points): 10 to 15 s each on 16 vCPUs (AMD EPYC), summing to 39 s.", "Together these used 94 vCPU-minutes."]}}